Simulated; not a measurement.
{"formula": "CaNiPdO4", "space_group": "Imma", "property": "magnetic ground state among collinear orders", "method": {"name": "r²SCAN+U (U = 2.4 eV on Ni)", "program": "dft", "known_error": "On oxides and halides with a U in our tests, it told rightly whether a magnet has a net moment or is an antiferromagnet in 158 of 184, missed measured ordered moments by 0.3 μB on average, and gave an order to 10 of 11 that really have none. Its competing phases and elements may have used any of our builds. Put on one zero, their energies agreed within 0.13 meV per atom in nine of ten, but about one magnetic run in fifty ended in another state."}, "notes": ["The moments are spins alone, and a site's is that within a sphere whose radius is about 0.4 of its atom's shortest bond.", "A label such as O1 counts that element's sites, in the structure's order.", "In our tests on oxides of divalent Mn or Ni, the gap in r²SCAN with a U was mostly too narrow, by up to 1.8 eV."], "caution": "Some of these results are doubtful; see the notes after them.", "values": {"magnetic_order": "antiferromagnetic", "kind_of_order_is_decided_in_this_method": true, "net_moment_μB_per_formula_unit": 0.0, "site_moments_μB": {"Ni": [1.69, -1.69], "O1": [0.09, -0.09], "O2": [0.04, -0.04]}, "list_of_orders": [{"order": "the ground state's order (spins opposed in none of the Ni–Ni pairs at 3.05 Å, all at 5.53 Å and none at 6.13 Å)", "energy_meV_per_magnetic_atom": -1.1}, {"order": "spins opposed in none of the Ni–Ni pairs at 3.05 Å, half at 5.53 Å and all at 6.13 Å", "energy_meV_per_magnetic_atom": -0.7}, {"order": "spins opposed in half of the Ni–Ni pairs at 3.05 Å, half at 5.53 Å and all at 6.13 Å", "energy_meV_per_magnetic_atom": -0.2}, {"order": "spins opposed in half of the Ni–Ni pairs at 3.05 Å, half at 5.53 Å and none at 6.13 Å", "energy_meV_per_magnetic_atom": -0.1}, {"order": "parallel spins", "energy_meV_per_magnetic_atom": 0}, {"order": "spins opposed in all of the Ni–Ni pairs at 3.05 Å, half at 5.53 Å and all at 6.13 Å", "energy_meV_per_magnetic_atom": 3.8}]}, "structure": {"cell": {"a": 6.092, "b": 6.129, "c": 9.197}, "sites": [["Ca", "4e", 0, 0.25, 0.6368], ["Ni", "4c", 0.25, 0.25, 0.25], ["Pd", "4a", 0, 0, 0], ["O", "8h", 0, 0.0265, 0.2183], ["O", "8i", 0.2149, 0.25, 0.0161]], "relaxed_in": "r²SCAN+U (U = 2.4 eV on Ni)", "starting_structure": "a calculated one from the Alexandria database"}, "ground_state": {"method": "r²SCAN+U", "program": "dft", "energy_above_hull_meV_per_atom": 66}, "notes_on_the_results": {"notes": ["By their coarse meshes of k-points, the list's energies can be several meV off.", "In a separate calculation of its elastic constants at 0 K, a strain lowered the structure's energy, so it came out mechanically unstable. These values are for it undistorted.", "Spins are parallel out to 3.05 Å, and opposed in all of the Ni–Ni pairs at 5.53 Å and in none at 6.09 Å. The spins form alternating (001) layers, 4.6 Å apart.", "This is the lowest state found from nine collinear starts. The list's distances and energies, per Ni, are from rougher runs with fewer k-points, on the structure relaxed from parallel spins. With the full k-points, and relaxed only where that promised a gain, this state lies 1.1 meV per Ni below parallel spins. Relaxing this order promised next to no gain, so its structure is the one to which the parallel start relaxed. The list leaves out further states, from +3.8 up."]}}